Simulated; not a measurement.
{"formula": "Ag5PtCl12", "space_group": "P-1", "property": "magnetic ground state among collinear orders", "method": {"name": "r²SCAN+rVV10", "program": "dft", "known_error": "On insulators without a U in our tests, it told rightly whether a magnet has a net moment or is an antiferromagnet in 124 of 135, missed measured ordered moments by 0.4 μB on average, and gave an order to 9 of 22 that really have none. Its competing phases and elements may have used any of our builds. Put on one zero, their energies agreed within 0.13 meV per atom in nine of ten, but about one magnetic run in fifty ended in another state."}, "notes": ["The moments are spins alone, and a site's is that within a sphere whose radius is about 0.4 of its atom's shortest bond.", "A label such as Ag1 counts that element's sites, in the structure's order.", "The values with spin–orbit coupling rest on a further run, with no atom moved and the spins started along c. All the others leave it out.", "Without a U, the gap in r²SCAN+rVV10 of a compound with moments on an open d shell can be several times too narrow."], "caution": "Some of these results are doubtful; see the notes after them.", "structure": {"cell": {"a": 6.425, "b": 6.432, "c": 11.435, "alpha": 76.82, "beta": 86.9, "gamma": 63.15}, "sites": [["Ag", "1a", 0, 0, 0], ["Ag", "2i", 0.3371, 0.3291, 0.0045], ["Ag", "2i", 0.3165, 0.89, 0.4107], ["Pt", "1g", 0, 0.5, 0.5], ["Cl", "2i", 0.0726, 0.7153, 0.617], ["Cl", "2i", 0.0399, 0.3401, 0.8741], ["Cl", "2i", 0.301, 0.5085, 0.3791], ["Cl", "2i", 0.2726, 0.1354, 0.6165], ["Cl", "2i", 0.2977, -0.0127, 0.1423], ["Cl", "2i", 0.3641, 0.6776, 0.8676]], "relaxed_in": "r²SCAN+rVV10", "starting_structure": "a calculated one from the Alexandria database"}, "values": {"magnetic_order": "ferromagnetic", "kind_of_order_is_decided_in_this_method": false, "net_moment_μB_per_formula_unit": 3.0, "magnetisation_T": 0.085, "site_moments_μB": {"Ag1": 0.36, "Ag2": 0.37, "Ag3": 0.04, "Cl2": 0.25, "Cl5": 0.24, "Cl6": 0.24}, "with_spin_orbit": {"sizes_of_spin_moments_μB": {"Ag": {"from": 0.04, "to": 0.37}, "Cl": {"from": 0.02, "to": 0.25}}, "net_spin_moment_μB_per_formula_unit": 2.98}, "without_it_on_the_same_k_points": {"sizes_of_spin_moments_μB": {"Ag": {"from": 0.04, "to": 0.37}, "Cl": {"from": 0.02, "to": 0.25}}, "net_spin_moment_μB_per_formula_unit": 3.0}, "list_of_orders": [{"order": "spins opposed in none of the Ag2–Ag2 pairs at 3.64 Å, none at 3.81 Å and all at 11.11 Å", "energy_meV_per_magnetic_atom": -0.1}, {"order": "spins opposed in none of the Ag2–Ag2 pairs at 3.64 Å, all at 3.81 Å and all at 11.11 Å", "energy_meV_per_magnetic_atom": 0.0}, {"order": "parallel spins", "energy_meV_per_magnetic_atom": 0}, {"order": "spins opposed in none of the Ag2–Ag2 pairs at 3.64 Å, all at 3.81 Å and none at 11.11 Å", "energy_meV_per_magnetic_atom": 0.0}, {"order": "spins opposed in all of the Ag2–Ag2 pairs at 3.64 Å, none at 3.81 Å and all at 11.11 Å", "energy_meV_per_magnetic_atom": 1.0}]}, "ground_state": {"method": "r²SCAN+rVV10", "program": "dft", "energy_above_hull_meV_per_atom": 12}, "notes_on_the_results": {"notes": ["By their coarse meshes of k-points, the list's energies can be several meV off.", "The crystal's relaxation moved far from the starting structure.", "The crystal's strongest bonds, judged by their lengths, formed layers before its relaxation, and now form a three-dimensional network.", "The magnetic order is undecided, since the lowest states are too close to rank with confidence. One of them has opposed spins and no net moment, and the values are for another.", "No state is clearly lower than this one, of those found from 25 collinear starts. The list's distances and energies, per magnetic atom, are from rougher runs with fewer k-points, on the structure relaxed from parallel spins. With the full k-points, and relaxed only where that promised a gain, the best other state lies 0.1 meV per magnetic atom lower. That is so slight that parallel spins are shown by convention. In the rougher runs, an opposed order at +1.0 meV per magnetic atom has a gap in r²SCAN+rVV10 that is 0.13 eV wider than parallel spins'. The list leaves out further states, from +1.0 up. The atoms that count as magnetic here are 3/5 of the Ag."]}}